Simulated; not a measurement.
{"formula": "Ta6VOs", "space_group": "I4/mmm", "property": "magnetic ground state among collinear orders", "method": {"name": "r²SCAN", "program": "dft", "known_error": "On metals of V to Ni other than oxides and halides in our tests, it told rightly whether a magnet has a net moment or is an antiferromagnet in 82 of 96, made strong magnets' net moments 14% too large on average, and gave moments to 13 of 22 that have no magnetic order. Its competing phases and elements may have used any of our builds. Put on one zero, their energies agreed within 0.13 meV per atom in nine of ten, but about one magnetic run in fifty ended in another state."}, "notes": ["The moments are spins alone, and a site's is that within a sphere whose radius is about 0.4 of its atom's shortest bond.", "The values with spin–orbit coupling rest on a further run, with no atom moved and the spins started along c. All the others leave it out.", "Moments that are too large can reverse the polarisation's sign, as they do in iron.", "In our tests r²SCAN made most magnetic metals' net moments too large, a few by over half. A weak moment can be several times too large, and even a large one may not be real."], "caution": "Some of these results are doubtful; see the notes after them.", "values": {"magnetic_order": "ferromagnetic", "kind_of_order_is_decided_in_this_method": false, "net_moment_μB_per_formula_unit": 1.09, "magnetisation_T": 0.094, "site_moments_μB": {"V": 0.99}, "spin_polarisation_at_fermi_level_percent": -21, "with_spin_orbit": {"sizes_of_spin_moments_μB": {"V": 1.01}, "net_spin_moment_μB_per_formula_unit": 1.06}, "without_it_on_the_same_k_points": {"sizes_of_spin_moments_μB": {"V": 0.97}, "net_spin_moment_μB_per_formula_unit": 1.02}, "list_of_orders": [{"order": "parallel spins", "energy_meV_per_magnetic_atom": 0}, {"order": "spins opposed in none of the V–V pairs at 4.55 Å and all at 7.28 Å", "energy_meV_per_magnetic_atom": 0.5}, {"order": "spins opposed in 1/4 of the V–V pairs at 4.55 Å and 1/4 at 7.28 Å", "energy_meV_per_magnetic_atom": 12.4}, {"order": "spins opposed in all of the V–V pairs at 4.55 Å and half at 7.28 Å", "energy_meV_per_magnetic_atom": 19.7}]}, "structure": {"cell": {"a": 4.552, "c": 13.05}, "sites": [["Ta", "4e", 0, 0, 0.2469], ["Ta", "8g", 0, 0.5, 0.1192], ["V", "2a", 0, 0, 0], ["Os", "2b", 0, 0, 0.5]], "relaxed_in": "r²SCAN", "starting_structure": "a calculated one from the Alexandria database"}, "ground_state": {"method": "r²SCAN", "program": "dft", "energy_above_hull_meV_per_atom": 19}, "notes_on_the_results": {"notes": ["By their coarse meshes of k-points, the list's energies can be several meV off.", "The polarisation is averaged over about 0.1 eV, and is negative since it favours the minority spin.", "The magnetic order is undecided, since the lowest states are too close to rank with confidence. One of them has opposed spins and no net moment, and the values are for another.", "This is the lowest state found from six collinear starts. The list's distances and energies, per V, are from rougher runs with fewer k-points, on the structure relaxed from parallel spins. With the two compared states relaxed and with the full k-points, the best other state lies 1.3 meV per V higher. The list leaves out further states, from +23 up."]}}